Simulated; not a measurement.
{"formula": "Cu2CdSiTe2Se2", "space_group": "Fmm2", "property": "point defect", "of": {"defect": "Mg on Cu's site"}, "method": {"name": "HSE06 supercell at one k-point, with the atoms held where r²SCAN+rVV10 left them after a search in PBEsol, and corrected for its size", "program": "VASP 6.6.1, with our DFT code for the band gap and the permittivities, and pydefect 0.10.1 for the correction"}, "notes": ["Charges from +1 to −1 were calculated, in a supercell of 48 atoms whose images lie 11.0 Å apart. There, at one mean-value k-point, away from Γ, VASP relaxed nine defect structures with PBEsol, and then, with r²SCAN+rVV10, the best at each charge that the defect held. A relaxation stops, often at its first step in the second functional, once it is predicted to gain under 4 meV more in the first or 8 meV in the second, and that gain is counted. One that runs out of steps may have up to 50 meV left. The size correction (after Kumagai and Oba) uses a static permittivity of 11.5 to 12.5 by axis.", "Only the nearest neighbours are listed, so longer bonds may be left out.", "A shallow level's depth isn't the hybrid's own, since the model takes its mass and permittivity from the study in r²SCAN.", "The remaining notes are on the crystal's structure and ground state.", "r²SCAN+rVV10 puts Cu's and Ag's filled d levels too high, so such a compound's gap is typically 0.6 to 1.1 eV too narrow, and can close."], "caution": "Some of these results are doubtful; see the notes after them.", "values": {"host_band_gap_eV": 1.18, "stable_charges": [1, 0], "transition_levels": [{"charges": "+1/0", "above_valence_band_eV": 1.17, "below_conduction_band_eV": 0.01, "kind": "shallow donor"}]}, "structure": {"cell": {"a": 8.347, "b": 8.419, "c": 11.27}, "sites": [["Cu", "8b", 0.25, 0.25, 0], ["Cd", "4a", 0, 0, 0.2271], ["Si", "4a", 0, 0, 0.7296], ["Te", "8c", 0, 0.2308, 0.8715], ["Se", "8d", 0.2215, 0, 0.6047]], "relaxed_in": "r²SCAN+rVV10", "starting_structure": "a calculated one from the Open Quantum Materials Database"}, "ground_state": {"method": "r²SCAN+rVV10", "program": "our DFT code", "energy_above_hull_meV_per_atom": 32, "magnetic_order": "none"}, "notes_on_the_results": {"notes": ["VASP then ran HSE06 on two of the defect's structures and on the perfect cell, with the atoms held. Those are the states that were stable in r²SCAN or might become so, and the hybrid hasn't tested any other charge. The valence-band top is the perfect cell's highest level, moved by r²SCAN's step from its k-point to the true top, and the gap of 1.2 eV is HSE06's by our DFT code. These values leave out spin–orbit coupling, which narrows the ground state's gap by 0.09 eV.", "As the Fermi level rises through the gap, the defect's charge goes from +1 to 0. (+1/0) is shallow: no deeper state of its electron was found, and a hydrogen-like model with a calculated band mass of 0.13 free-electron masses binds it by roughly 0.012 eV. No negative state was found to be stable in the gap.", "Counting from the valence-band top, the study from r²SCAN+rVV10's energies, in the same gap, has (+1/0) shallow, about 0.012 eV from the conduction-band bottom by a hydrogen-like model.", "At a charge of +1, it has 2 Se at 2.55 Å and 2 Te at 2.71 Å, where Cu had 2 Se at 2.42 Å and 2 Te at 2.55 Å.", "In HSE06 some of the charge is in a band at a charge of 0, so that state is left out.", "These further numbers aren't settled. A state at a charge of 0 isn't counted, since some of the charge is in a band. If it is counted, then by HSE06's own states, at +1 and 0, (+1/0) lies 0.60 eV inside the conduction band. The energy of so spread an electron depends on the cell. At its one k-point, the perfect crystal's lowest empty level lies 0.88 eV above the conduction-band bottom, and the electron gains up to 0.11 eV by exchange with itself."], "on_the_method": {"known_error": "Twenty donors' levels were 0.13 eV from measured ones on average, but the eight deeper than 0.1 eV were 0.3 off and the worst 1.2."}}, "run_times": {"this_property": ["Our DFT code, r²SCAN single point, 2 runs (8 atoms): 12 s (4×4×4 k-mesh) and 23 s (200 k-points) on 4 vCPUs (AMD EPYC).", "Our DFT code, r²SCAN single point with band energies, 4 runs (8 atoms): from 16 s (5×5×5 k-mesh, bands at 4 k-points) to 46 s (128 k-points, bands at 110 k-points) on 4 vCPUs (AMD EPYC), summing to 99 s.", "Our DFT code, HSE06 single point with band energies (8 atoms, 75 k-points, bands at 1 k-point): 63 s on 16 vCPUs (AMD EPYC).", "Our DFT code, r²SCAN DFPT Γ-point phonons, permittivity and Born charges with their ground state (8 atoms, 200 k-points, further k-points of its own for the field's response): 97 s on 16 vCPUs (AMD EPYC).", "pydefect, finite-size charge corrections, 9 runs: 2 s each on 4 vCPUs (AMD EPYC), summing to 18 s.", "Its runs, timed or not, include those on the perfect crystal, and the semilocal search for the defect's structures."]}}